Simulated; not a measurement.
{"formula": "AcSF", "space_group": "P4/nmm", "property": "point defect", "of": {"defect": "F on S's site"}, "method": {"name": "HSE06 supercell at one k-point, with the atoms held where r²SCAN left them after a search in PBEsol, and corrected for its size", "program": "VASP 6.6.1, with our DFT code for the band gap and the permittivities, and pydefect 0.10.1 for the correction", "known_error": "This sort of defect wasn't checked systematically, but donors' levels deeper than 0.1 eV were 0.3 eV from measured ones on average, and anion vacancies' 0.5 eV."}, "notes": ["Charges from +1 to −1 were calculated, in a supercell of 48 atoms whose images lie 11.0 Å apart. There, at one mean-value k-point, away from Γ, VASP relaxed ten defect structures with PBEsol, and then, with r²SCAN, the best at each charge that the defect held. A relaxation stops, often at its first step in the second functional, once it is predicted to gain under 4 meV more in the first or 8 meV in the second, and that gain is counted. One that runs out of steps may have up to 50 meV left. The size correction (after Kumagai and Oba) uses a static permittivity of 15.4 to 15.9 by axis.", "Only the nearest neighbours are listed, so longer bonds may be left out.", "The remaining notes are on the crystal's structure and ground state.", "The gap in r²SCAN is typically 20 to 30% too narrow, by our tests."], "caution": "Some of these results are doubtful; see the notes after them.", "values": {"host_band_gap_eV": 2.92, "stable_charges": [1, 0], "transition_levels": [{"charges": "+1/0", "above_valence_band_eV": 2.89, "below_conduction_band_eV": 0.02, "kind": "shallow donor"}]}, "structure": {"origin_choice": 2, "cell": {"a": 4.218, "c": 7.1}, "sites": [["Ac", "2c", 0.25, 0.25, 0.2299], ["S", "2c", 0.25, 0.25, 0.6566], ["F", "2a", 0.75, 0.25, 0]], "relaxed_in": "r²SCAN", "starting_structure": "a guess, made by putting other elements into another crystal's structure, and relaxing or resizing it with learned potentials"}, "ground_state": {"method": "r²SCAN", "program": "our DFT code", "energy_above_hull_meV_per_atom": 0, "magnetic_order": "none"}, "notes_on_the_results": {"notes": ["VASP then ran HSE06 on two of the defect's structures and on the perfect cell, with the atoms held. Those are the states that were stable in r²SCAN or might become so, and the hybrid hasn't tested any other charge. The valence-band top is the perfect cell's highest level, moved by r²SCAN's step from its k-point to the true top, and the gap of 2.9 eV is HSE06's by our DFT code. These values leave out spin–orbit coupling, which narrows the ground state's gap by 0.07 eV.", "As the Fermi level rises through the gap, the defect's charge goes from +1 to 0. (+1/0) is shallow: no deeper state of its electron was found, and a hydrogen-like model with a calculated band mass of 0.43 free-electron masses binds it by roughly 0.024 eV. No negative state was found to be stable in the gap.", "Counting from the valence-band top, the study from r²SCAN's energies, in the same gap, has (+1/0) shallow, about 0.024 eV from the conduction-band bottom by a hydrogen-like model.", "At a charge of +1, it has 3 Ac at 2.64 to 3.17 Å and 3 F at 2.80 to 3.10 Å, where S had 5 Ac at 3.03 to 3.09 Å and 4 F at 3.22 Å (of which 2 Ac are now 3.62 Å away and 1 F is now 3.44 Å away), and lies 0.6 Å off the site.", "In HSE06 some of the charge is in a band at a charge of 0, so that state is left out.", "At a charge of −1 the extra electrons spread widely from each of the search's usual starting structures that settled in PBEsol, whose conduction band lies too low. So four distorted starting structures were relaxed again at a k-point where that band lies 0.68 eV higher. None gave a settled structure with those electrons localised in the gap. A DX centre isn't ruled out.", "These further numbers aren't settled. A state at a charge of 0 isn't counted, since some of the charge is in a band. If it is counted, then by HSE06's own states, at +1 and 0, (+1/0) lies 0.40 eV inside the conduction band. The energy of so spread an electron depends on the cell. At its one k-point, the perfect crystal's lowest empty level lies 0.67 eV above the conduction-band bottom, and the electron gains up to 0.13 eV by exchange with itself.", "A shallow level's depth isn't the hybrid's own, since the model takes its mass and permittivity from the study in r²SCAN. HSE06 often makes so wide a gap too narrow, by a few tenths of an eV or, in the widest, by over 2 eV, so levels may lie further from one edge or both than is given, and one just inside the true gap may be missed."]}, "run_times": {"this_property": ["Our DFT code, r²SCAN single point (6 atoms, 64 k-points): 4 s on 4 vCPUs (Intel Xeon).", "Our DFT code, HSE06 single point with band energies (6 atoms, 64 k-points, bands at 1 k-point): 24 s on 16 vCPUs (AMD EPYC).", "Our DFT code, r²SCAN single point with band energies (6 atoms, 144 k-points, bands at 4 k-points): 7 s on 4 vCPUs (Intel Xeon).", "Our DFT code, r²SCAN DFPT Γ-point phonons, permittivity and Born charges with their ground state (6 atoms, 128 k-points, 128-point k-mesh for the field's response in a reduced basis, 864-point k-mesh for the sum of the electric susceptibility): 65 s on 16 vCPUs (Intel Xeon).", "pydefect, finite-size charge corrections, 10 runs: 2 to 3 s each on 4 vCPUs, summing to 28 s.", "Its runs, timed or not, include those on the perfect crystal, and the semilocal search for the defect's structures."]}}